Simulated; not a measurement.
{"formula": "La2Mg2Ni15", "space_group": "R-3m", "property": "magnetocrystalline anisotropy and orbital moments", "method": {"name": "r²SCAN with spin–orbit coupling, in the projected form, by second variation, summed by tetrahedra, without the spins' canting", "program": "dft", "known_error": "On 20 ferromagnetic metals in our tests, given their measured structures and orders, it had the measured easy direction for 16 and the anisotropy constant within a factor of two for 10, but another order can reverse its sign. r²SCAN has no unique form for spins that can tilt. On 60 random magnets with small cells, in the DFT code but with smearing, older PAW data and coarser k-meshes, the spin–orbit part in its multicollinear form, which we trust less, differed from the projected form's by a median of 21%, and had the other sign for 6."}, "notes": ["The anisotropy field is 2K/M, the magnetic hardness is √(K/μ₀M²), and the bound on the energy product is for a coercivity as large as that field.", "The anisotropy is for 0 K, and includes the dipolar energy. We haven't tested the orbital moments against measurements.", "An element's sites are numbered as they come in the structure.", "The remaining notes are on the crystal's structure and ground state.", "r²SCAN can give a metal moments that are too large, or that the real one lacks, and can choose the wrong order."], "values": {"anisotropy_constant_MJ_per_m3": 0.27, "anisotropy_energy_meV_per_magnetic_atom": 0.028, "easy_axis": "c", "direction_is_clear_of_the_k_point_error": true, "anisotropy_field_T": 2.7, "magnetic_hardness_parameter": 2.34, "bound_on_the_energy_product_kJ_per_m3": 12, "spin_magnetisation_T": 0.25, "orbital_moments_μB": {"spins along c": {"La": -0.009, "Ni1": 0.033, "Ni2": 0.037, "Ni3": 0.027}, "spins along a": {"La": -0.007, "Ni1": 0.031, "Ni2": 0.043, "Ni3": 0.026}}}, "structure": {"cell": {"a": 8.426, "c": 12.297}, "sites": [["La", "6c", 0, 0, 0.3514], ["Mg", "6c", 0, 0, 0.1022], ["Ni", "9d", 0.5, 0, 0.5], ["Ni", "18f", 0.2957, 0, 0], ["Ni", "18h", 0.1656, 0.8344, 0.176]], "relaxed_in": "r²SCAN", "starting_structure": "a calculated one from the Alexandria database"}, "ground_state": {"method": "r²SCAN", "program": "dft", "energy_above_hull_meV_per_atom": 53, "magnetic_order": "ferromagnetic"}, "notes_on_the_results": {"notes": ["Spin–orbit coupling is added to the collinear state by second variation. In r²SCAN the spin moments within atomic spheres are La −0.09, Ni1 0.43, Ni2 0.50, Ni3 0.40 μB.", "The easy axis is c. Spins at right angles to it, along a, cost 0.0280 meV per magnetic atom more, so K = 0.267 MJ/m³, to within about 0.045 from the k-points and how they are summed.", "In meV per magnetic atom, the energy along a less that along c is made of +0.0364 from spin–orbit coupling in second variation with smearing, −0.0094 from removing the smearing and +0.0009 from the dipolar fields between the atoms (without a sample's shape). Half the change in each element's spin–orbit energy is La +0.0029, Mg +0.0000, Ni +0.0330. That splits what two elements cause together equally between them, and would add up to the first part if second order were exact.", "Orbital moments are means over a site's atoms, projected on orthogonalised (Löwdin) atomic orbitals, in second variation, and positive where parallel to the atom's spin.", "The dipolar part is summed over the spin density of the run without spin–orbit coupling. It leaves out each atom's field on itself, taking an atom to be all the points that lie nearest to it. With touching spheres as the atoms, it would be +0.0010 meV per magnetic atom, in place of +0.0009.", "In its projected form, r²SCAN sees the spin density only along the direction that is being tested, so a tilt of the spins away from that direction has no exchange field. Symmetry lets the spins cant when they lie along some of these directions. The projected form leaves out the energy of that canting, which can exceed the whole anisotropy, and reverse its sign.", "The finest k-mesh has 1,400 points. The directions' energies are summed on it by tetrahedra, which have no smearing but converge more slowly with the k-mesh. The density, the spin and orbital moments and the elements' shares have a Gaussian smearing of 0.1 eV. The PAW data and the cutoff, of 528 eV, are the defaults of the DFT code."]}, "run_times": {"this_property": ["r²SCAN single point (19 atoms, 175 k-points, spin-polarised): 27 s on 8 vCPUs (Intel Xeon).", "NumPy and SciPy, dipolar sum over the spin density: 8 s on 8 vCPUs (Intel Xeon).", "r²SCAN single point with force-theorem magnetic anisotropy, continued from the converged state (19 atoms, 175 k-points, 1,400-point k-mesh for the non-self-consistent bands, spin-polarised): 3.8 min on 8 vCPUs (Intel Xeon).", "Together these used 35 vCPU-minutes."]}}